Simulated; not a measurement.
{"formula": "Ti4O7", "space_group": "P1", "property": "the band gap in LAK, TASK, mTASK or HLE17, semilocal stand-ins for a hybrid", "method": {"name": "a meta-GGA made for gaps, starting from the crystal as relaxed in r²SCAN+U (U = 1.4 eV on Ti)", "program": "VASP 6.6.1", "settings": {"functional": "mTASK"}, "run_in": "mTASK", "in_general": "Each meta-GGA is self-consistent on the ground state's structure and magnetic order, without spin–orbit coupling. In our tests against measured gaps, mean errors for s–p semiconductors and wide-gap insulators were: TASK +0.1 and −0.5 eV, mTASK +0.4 and +0.5, LAK −0.2 and −2.4, HLE17 −0.3 and −1.7, and r²SCAN −0.6 and −2.5. All were low for oxides with empty d shells, and TASK averaged −0.7 in oxides and fluorides. VASP gives the levels, and our own scripts find the band edges. Any check in GPAW calls Libxc through a wrapper of our own for LAK and HLE17, and makes some of its PAW files afresh."}, "structure": {"cell": {"a": 5.651, "b": 6.948, "c": 7.138, "alpha": 63.92, "beta": 71.25, "gamma": 75.47}, "sites": [["Ti", "1a", 0, 0, 0], ["Ti", "1a", 0.0019, 0.9982, 0.5052], ["Ti", "1a", 0.4323, 0.7323, 0.3201], ["Ti", "1a", 0.4498, 0.7482, 0.8139], ["Ti", "1a", 0.5157, 0.2787, 0.6556], ["Ti", "1a", 0.5365, 0.2651, 0.1543], ["Ti", "1a", 0.8978, 0.4734, 0.6713], ["Ti", "1a", 0.9143, 0.467, 0.1715], ["O", "1a", 0.0903, 0.701, 0.4903], ["O", "1a", 0.1259, 0.8873, 0.7602], ["O", "1a", 0.176, 0.2583, 0.7915], ["O", "1a", 0.2561, 0.4642, 0.0498], ["O", "1a", 0.3323, 0.8284, 0.0657], ["O", "1a", 0.3738, 0.0242, 0.3201], ["O", "1a", 0.5115, 0.4273, 0.3369], ["O", "1a", 0.5412, 0.5962, 0.6147], ["O", "1a", 0.6303, 0.9782, 0.6531], ["O", "1a", 0.6876, 0.2038, 0.8976], ["O", "1a", 0.7431, 0.5399, 0.9384], ["O", "1a", 0.802, 0.7434, 0.1792], ["O", "1a", 0.8828, 0.1532, 0.2176], ["O", "1a", 0.9146, 0.3208, 0.4752]], "relaxed_in": "r²SCAN+U (U = 1.4 eV on Ti)", "starting_structure": "a measured one from the Crystallography Open Database"}, "values": {"band_gap_in_mTASK_in_eV": 0.55, "excess_of_the_least_direct_gap_over_the_band_gap_in_mTASK_in_eV": 0.02}, "notes_on_the_results": {"notes": ["Band gap in mTASK, by VASP, on the structure and in the magnetic order that r²SCAN+U gave: 0.55 eV, indirect. The least direct gap is 0.57 eV. That is in the zone of the magnetic cell, which is twice as large as the crystal's primitive cell and folds its bands. It has no U, but was started by a run in r²SCAN with one, in the ground state's filling of the d orbitals, and kept that filling.", "Band gap in r²SCAN+U itself, by our DFT code in the ground state: 0.64 eV, indirect.", "Moments within atomic spheres in mTASK: Ti 0.04 to 0.62 μB (r²SCAN+U has 0.03 to 0.61)."]}, "run_times": {"this_calculation": ["VASP, mTASK ground state and band-edge search, including its r²SCAN+U start (44 atoms, 48 k-points, spin-polarised): 7.6 h on 16 vCPUs (Intel Xeon)."]}}